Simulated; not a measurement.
{"formula": "MgSbAsO6", "space_group": "P-31c", "property": "lattice thermal conductivity", "of": {"temperature_K": 300}, "method": {"name": "the phonons' Boltzmann equation with three-phonon, four-phonon and isotope scattering, and wave-like tunnelling between branches, on forces from r²SCAN", "program": "The DFT code, phono3py 4.13 and FourPhonon 1.3, with our own scripts for the force constants", "known_error": "In our test of r²SCAN near 300 K on 44 crystals that are bonded in three dimensions, it lay typically 13% above single crystals' measured values and 50% above polycrystals', and one in ten was off by a factor of 2."}, "notes": ["Sb and As are ordered here on sites with like surroundings, over which a real sample may mix them at random. The conductivity is the ordered model's. Scattering by disorder is left out, so the disordered alloy's may be several times lower, above all where it mixes unlike masses.", "The conductivity is a mean over directions, for the perfect lattice as it is at 0 K, whether or not that survives to this temperature.", "The force constants were fitted to the forces in 78 randomly displaced supercells, with Born charges found by perturbation theory with r²SCAN.", "The strongest bonds set the cubic forces' share, which says little of a loosely held atom.", "The carriers' medians are weighted by the heat that each mode carries, and that of the free path needn't be the product of the other two. These medians follow whichever modes still carry the heat, so more scattering can raise them.", "The carriers' speed along a direction is only its part that way, and the figures that name no direction are of the mean.", "Branches are counted from the lowest at each wavevector.", "The phonons' mesh has 405 wavevectors, and a listed mode's share of the heat is that of all its equivalent wavevectors together. The modes nearest Γ also stand for the longer waves that the mesh misses, so their shares, and those of the lowest frequencies, depend on the mesh.", "Tunnelling between branches is in the conductivity, and is left out of the shares of the heat and of the medians.", "Wavevectors q are in the reciprocal axes of the conventional cell.", "The values leave out spin–orbit coupling.", "The remaining notes are on the crystal's structure and ground state.", "The gap in r²SCAN is typically 20 to 30% too narrow, by our tests."], "structure": {"cell": {"a": 4.981, "c": 9.041}, "sites": [["Mg", "2b", 0, 0, 0], ["Sb", "2c", "1/3", "2/3", 0.25], ["As", "2d", "2/3", "1/3", 0.25], ["O", "12i", 0.0216, 0.3677, 0.6354]], "relaxed_in": "r²SCAN", "starting_structure": "a calculated one from the Alexandria database"}, "values": {"conductivity_W_per_m_K": 12, "conductivity_by_axis_W_per_m_K": {"a": 15, "b": 15, "c": 5.9}, "isotopically_pure_conductivity_W_per_m_K": 12, "conductivity_in_100_nm_grains_W_per_m_K": 7.5, "conductivity_by_axis_within_one_100_nm_grain_W_per_m_K": {"a": 9.2, "b": 9.2, "c": 3.9}, "frequency_below_which_heat_is_carried_in_100_nm_grains_cm-1": {"50%": 115, "90%": 297}, "percent_of_heat_by_the_lowest_three_branches_in_100_nm_grains": 43, "lattice_thermal_diffusivity_mm2_per_s": 4.4, "isochoric_heat_capacity_MJ_per_m3_K": 2.68, "heat_carriers": {"median_free_path_nm": 47, "median_speed_km_per_s": 3.7, "median_lifetime_ps": 12, "percent_of_heat_capacity_that_carries_half_the_heat": 1.1}, "heat_carriers_along_the_best_direction": {"median_speed_km_per_s": 3.3, "median_lifetime_ps": 12, "percent_of_heat_capacity_that_carries_half_the_heat": 0.66}, "heat_carriers_along_the_worst_direction": {"median_speed_km_per_s": 2.2, "median_lifetime_ps": 13, "percent_of_heat_capacity_that_carries_half_the_heat": 0.52}, "frequency_below_which_heat_is_carried_cm-1": {"50%": 93, "90%": 220}, "percent_of_heat_by_frequency_cm-1": {"0 to 50": 14, "50 to 100": 39, "100 to 150": 25, "150 to 200": 12, "200 to 250": 1, "250 to 300": 3, "300 to 350": 2, "over 350": 5}, "percent_of_heat_by_branch": {"1": 12, "2": 22, "3": 20, "4": 6, "5": 15, "6": 5, "7 to 54": 20}, "modes_that_carry_the_most_heat": [{"branch": 3, "at": "q = (1/9, 0, 0)", "equivalent_wavevectors": 6, "frequency_cm-1": 67, "speed_km_per_s": 7.7, "lifetime_ps": 31, "percent_of_heat": 9.4}, {"branch": 2, "at": "q = (1/9, 0, 0)", "equivalent_wavevectors": 6, "frequency_cm-1": 36, "speed_km_per_s": 4.1, "lifetime_ps": 62, "percent_of_heat": 5.5}, {"branch": 3, "at": "q = (1/9, 0, 1/5)", "equivalent_wavevectors": 12, "frequency_cm-1": 74, "speed_km_per_s": 6.8, "lifetime_ps": 13, "percent_of_heat": 5.0}, {"branch": 5, "at": "q = (2/9, 0, 1/5)", "equivalent_wavevectors": 12, "frequency_cm-1": 132, "speed_km_per_s": 6.5, "lifetime_ps": 12, "percent_of_heat": 3.1}, {"branch": 2, "at": "q = (1/9, 0, 2/5)", "equivalent_wavevectors": 12, "frequency_cm-1": 65, "speed_km_per_s": 3.5, "lifetime_ps": 37, "percent_of_heat": 3.1}, {"branch": 1, "at": "q = (1/9, 0, 1/5)", "equivalent_wavevectors": 12, "frequency_cm-1": 43, "speed_km_per_s": 3.8, "lifetime_ps": 21, "percent_of_heat": 2.6}, {"branch": 2, "at": "q = (1/9, 0, 1/5)", "equivalent_wavevectors": 12, "frequency_cm-1": 43, "speed_km_per_s": 3.8, "lifetime_ps": 21, "percent_of_heat": 2.5}, {"branch": 5, "at": "q = (1/9, 1/9, 1/5)", "equivalent_wavevectors": 6, "frequency_cm-1": 117, "speed_km_per_s": 6.6, "lifetime_ps": 16, "percent_of_heat": 2.4}], "heat_capacity_weighted_anharmonic_linewidth_percent_of_frequency": 1.1, "cubic_forces_at_classical_thermal_displacements_percent_of_harmonic": 11, "four_phonon_percent_of_heat_carrying_phonons_scattering": 3, "tunnelling_percent_of_conductivity": 3}, "ground_state": {"method": "r²SCAN", "program": "dft", "energy_above_hull_meV_per_atom": 51, "magnetic_order": "none"}, "notes_on_the_results": {"notes": ["The conductivity would be 4% higher without four-phonon scattering, and 1% lower in the relaxation-time approximation.", "Our own correction for the longest sound waves, which phono3py's mesh samples poorly, gives 13% of the conductivity.", "The grains' walls are taken to scatter every phonon. The conductivity in grains includes 0.33 W/(m K) of tunnelling, which was calculated again with the walls' scattering added to the modes' widths. The values by axis within one grain include tunnelling.", "By the fitted force constants, the lowest optical mode at Γ is 84 cm⁻¹, moving the atoms mostly perpendicular to c, with 45% of its kinetic energy on Sb, 29% on O and 26% on As; and the lowest mode of the waves that double the cell, at A, is 58 cm⁻¹, moving the atoms mostly perpendicular to c, with 41% of its kinetic energy on Sb, 30% on O and 25% on As. A mode can be low because its atoms are heavy, so these shares needn't show which atom is held most loosely.", "A separate calculation of its harmonic spectrum, by frozen waves, found no imaginary mode at its own wavevectors."]}, "run_times": {"this_property": ["Drawing of randomly displaced supercells: 2 s on 4 vCPUs (Intel Xeon).", "r²SCAN single point, 66 runs: from 6 s (72 atoms, 6 k-points) to 18 s (90 atoms, 2×2×2 k-mesh) on 16 vCPUs, summing to 13 min.", "r²SCAN single point, 16 runs (54 atoms): from 16 s (6 k-points) to 22 s (2×2×2 k-mesh) on 4 vCPUs (AMD EPYC), summing to 5.3 min.", "r²SCAN DFPT permittivity and Born charges with their ground state (18 atoms, 75 k-points, further k-points of its own for the field's response): 12 s on 16 vCPUs (AMD EPYC).", "phono3py and FourPhonon, phonon Boltzmann transport with three-phonon scattering and randomly sampled four-phonon processes, after a fit of force constants to given forces (18 atoms, 405 three-phonon q-points): 4.1 min on 16 vCPUs (AMD EPYC).", "Together these used 4.8 vCPU-hours."]}}